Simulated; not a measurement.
{"material": "amorphous Ti₅₀Hf₂₅La₂₅ oxide", "nominal_atomic_percent": {"Hf": 8.7, "La": 8.7, "O": 65.22, "Ti": 17.39}, "how_its_cells_were_made": "The learned potential PET-MAD-S 1.6 cooled 6 melts of about 100 atoms (starting temperature 3700 to 4400 K) at 82 to 96 K/ps, with its pressure corrected to DFT's, to 45% of their starting temperature, and then to 300 K in a few ps. VASP, in r²SCAN+rVV10 without spin, then relaxed each glass's atoms and volume at 0 K. Springs kept the hot anions from pairing. So fast a quench leaves more disorder than a real glass has, and the composition may really crystallise or unmix.", "cells": 5, "density": {"method": "The volume that VASP's r²SCAN+rVV10 gave after the learned potential's quench.", "known_error": "It was 4% from the measured density (root mean square) in 45 oxide glasses and dense films.", "g_per_cm3": 5.95}, "thermal_conductivity": {"method": "Calculated by the harmonic theory of Allen and Feldman, in r²SCAN+rVV10 without spin, by our plane-wave PAW DFT code. That relaxed each cell's atoms again at its volume, to 0.003 eV/Å, and found its force constants by perturbation theory, at 500 eV and Γ. They were interpolated to 4×4×4 wavevectors, with the long-ranged forces of the Born charges. A mode's diffusivity sums its couplings to the others by the heat flux, and we gave that sum's delta function a Gaussian's standard deviation of 1.1 meV, which is four spacings of the lower half of the modes. The modes have Bose–Einstein statistics, and the structure is frozen at every temperature. Anharmonicity, the long free paths of sound waves, any electrons' heat and a film's interfaces are left out.", "known_error": "It usually reads low, and it failed its check on films. For about 55 bulk oxide glasses at room temperature, it gave a median 0.8 of the measured value, and 0.65 to 1.1 for eight in ten. About a quarter of those were measured as diffusivities, which we multiplied by our own heat capacities. For 19 oxide and nitride films the median was 0.8 too, but that range was 0.5 to 1.6, and it predicted the changes between one laboratory's films no better than assuming none. In–Zn and In–Ga–Zn oxides read 0.45 to 0.75, and no oxide of Hf or Zr could be checked. Other temperatures are nearly unchecked, and the cold values can be much lower still, as Si₃N₄'s was at 100 K.", "numerical_tests": "In tests on three to fourteen oxide cells each, other k-points, a higher cutoff or HSE06 moved the value at 300 K by under 2%. Twice the atoms moved Al₂O₃'s by 2%, and SiO₂'s by −1 ± 8%. VASP's force constants, with our own sum, agreed within 3% in two cells.", "at_300_k_w_per_m_k": 0.843, "its_standard_error_over_the_cells": 0.005, "by_cell_at_300_k_w_per_m_k": {"1": 0.851, "2": 0.839, "3": 0.834, "4": 0.856, "5": 0.834}, "thermal_diffusivity_at_300_k_mm2_per_s": 0.347, "by_temperature_w_per_m_k": {"100 K": 0.395, "150 K": 0.561, "200 K": 0.686, "250 K": 0.777, "300 K": 0.843, "400 K": 0.927, "500 K": 0.974, "600 K": 1.0}}, "minimum_thermal_conductivity": {"method": "Cahill and Pohl's formula, for comparison, with the speeds of sound from Voigt's averages of VASP's r²SCAN+rVV10 elastic constants. For those a learned potential proposed how the ions follow a strain.", "known_error": "For about 75 oxides and nitrides, the value at 300 K was a median 1.0 times the measured one, and 0.7 to 1.6 for eight in ten. Such cells' Young's moduli average about a fifth under the measured ones, so the speeds are probably a tenth low.", "longitudinal_and_transverse_speeds_km_per_s": [5.12, 2.66], "at_300_k_w_per_m_k": 0.94, "at_high_temperature_w_per_m_k": 1.1}, "thermodynamics": {"method": "Our harmonic sums over the same r²SCAN+rVV10 modes of our DFT code, at constant volume.", "known_error": "They weren't checked against measurements. They leave out anharmonicity, expansion, the glass transition and the configurational entropy.", "heat_capacity_j_per_g_k": {"100 K": 0.169, "150 K": 0.255, "200 K": 0.322, "250 K": 0.372, "300 K": 0.408, "400 K": 0.454, "500 K": 0.481, "600 K": 0.496}, "vibrational_entropy_at_300_k_j_per_k_and_mole_of_atoms": 20.0, "zero_point_energy_mev_per_atom": 67.9}, "vibrations": {"method": "Our sums over the same harmonic r²SCAN+rVV10 modes and Allen–Feldman diffusivities of our DFT code, with the cells pooled. A participation ratio is 1 where all atoms share a mode's energy equally.", "known_error": "They weren't checked against measurements. In four cells of various glasses, VASP's wavenumbers agreed within about 5 cm⁻¹ (root mean square). So small a cell describes the lowest band poorly, and overstates a localised mode's participation ratio.", "columns": ["per cent of the modes", "their mean diffusivity in mm²/s", "per cent of the conductivity at 300 K", "their mean participation ratio at Γ", "per cent of the infrared intensity at Γ, by the Born charges of every cell"], "by_wavenumber_per_cm": {"0 to 50": [1.8, 0.814, 5.7, 0.14, 0.2], "50 to 100": [7.6, 0.475, 13.5, 0.19, 0.9], "100 to 150": [9.1, 0.371, 12.5, 0.27, 2.5], "150 to 200": [8.6, 0.327, 10.0, 0.39, 5.0], "200 to 250": [8.9, 0.312, 9.6, 0.44, 7.2], "250 to 300": [8.4, 0.312, 8.6, 0.42, 7.3], "300 to 350": [8.0, 0.318, 7.9, 0.4, 9.3], "350 to 400": [7.5, 0.326, 7.2, 0.39, 12.3], "400 to 450": [7.2, 0.315, 6.2, 0.38, 9.4], "450 to 500": [6.5, 0.289, 4.8, 0.33, 8.9], "500 to 550": [5.3, 0.288, 3.5, 0.29, 7.3], "550 to 600": [4.8, 0.291, 2.9, 0.28, 7.9], "600 to 650": [3.9, 0.335, 2.4, 0.28, 7.5], "650 to 700": [3.1, 0.326, 1.7, 0.28, 4.9], "700 to 750": [2.8, 0.341, 1.5, 0.27, 3.2], "750 to 800": [2.7, 0.3, 1.1, 0.21, 2.9], "800 to 850": [2.6, 0.227, 0.7, 0.16, 1.8], "850 to 900": [1.0, 0.143, 0.2, 0.07, 1.0], "900 to 950": [0.2, 0.167, 0.0, 0.03, 0.3]}}, "dielectric_response": {"method": "Perturbation theory in r²SCAN+rVV10 by our DFT code, on a shifted 2×2×2 mesh, with the ions' part from the harmonic modes at Γ. One soft mode can dominate that part in a cell, so these are medians over every cell.", "known_error": "These weren't themselves checked against measurements. In 356 oxide cells both constants were a median 2% above those of a method in VASP, whose static constant erred by about 25% against measured oxides. That one was 1.6 to 1.8 times too high for five of nine films with much La or Zr, and only 0.4 to 0.6 of the four highest measured constants, those of Nb₂O₅, SrTa₂O₆, LaLuO₃ and a bismuth borate.", "electronic_dielectric_constant": 4.69, "static_dielectric_constant": 23.6, "mean_born_charges_e": {"Hf": 5.15, "La": 4.4, "O": -2.54, "Ti": 4.72}}, "notes_on_the_results": {"remarks": ["One melt gave no quench. The run was lost."]}, "run_times": ["r²SCAN+rVV10 relaxation, perturbation theory with a field and Allen–Feldman sums in our DFT code, 5 runs (98 to 103 atoms): 626 to 704 s each on 16 vCPUs (AMD EPYC)."]}